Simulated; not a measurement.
{"property": "cleavage", "host": "Bi", "host_structure": "A7", "plane": "(0 0 0 1)", "series": ["The cleavage of A7 Bi", "The cleavage of A7 crystals on (0 0 0 1)"], "definition": "The work of separation is the energy to part the crystal at a cut, per unit area, and so is the sum of the two new faces' energies. The rigid one moves the two sides apart with no atom relaxed, and the traction is its slope with the opening. The cut is the one with the lowest relaxed work that was found in the plane's own cell, and the lowest work also counts any wider cell that was searched. Griffith's toughness is the stress intensity at which a sharp mode-I crack on this plane releases the lowest work, by anisotropic elasticity in plane strain. It is given as a range over the directions of the crack's front. It leaves out lattice trapping and plastic flow, so a ductile metal's real toughness is far higher. The z axis is the plane's normal, so a slab's upper face is (0 0 0 1).", "method": "r²SCAN in VASP 6.6.1 (a patched build), on 8 atoms that are 16.6 Å thick, in a cell of 4.53 × 4.53 Å at 60°, with about 12.5 Å of vacuum once they're apart. The learned potential PET-MAD ranked 2 cuts of the plane's own cell, and searched the lowest for other forms, in 34 relaxations from shakes and bursts of heat. It searched 1 doubled cell and the 2×2 one likewise, for reconstructions and stepped cuts, in 234 more. r²SCAN then relaxed the starts that are listed, and every value and structure here is DFT's. No atom was added or removed, and a reconstruction of a longer period would be missed. Proposed forms in which a layer peels off, or a whole dense plane of a clean face slides onto other sites, were left out, since in a metastable crystal they begin another phase. The slab's middle, with 2 of its atoms, was held as in the crystal. The rest was relaxed on 64 k-points, and the energy is on 169 k-points, with Methfessel–Paxton smearing of 0.16 eV and, where its faces differ, a dipole correction. A relaxation had that only if the slab has a gap and its two vacuum levels differ by over 1 eV. The closed cell has the same points in the plane, and its cut was opened by lengthening its third vector, with fewer points along that as it opens, which can move the curve's tail by up to 3% of the work. All values are from plane waves to 600 eV and the PAW dataset Bi_d_GW. Stresses were corrected for the basis's Pulay stress. The clean cells were run without spin. PBEsol, RPBE and r²SCAN+rVV10 repeated the key energies, and the traction at r²SCAN's peak, as single points on its structures, strained to their own lattices, but for r²SCAN+rVV10, which is on r²SCAN's. The other functionals had the starting moments of r²SCAN's magnetic states, and tried no others. Bader's charges are from critic2. Neighbours are listed out to 3.75 Å, or to 1.22 times the nearest one's distance if that is more, and gaps are those on the k-mesh. There is no spin–orbit coupling, zero-point motion or temperature.", "known_errors": "The main method missed its check against published measurements, most of them taken from abstracts or at second hand: Griffith's toughness was off by 64% (1.3 MPa√m) at the median of 12 measured planes of metallic crystals, and too low in 9, as plastic flow adds to the real one, and the order was right in 60% of the pairs whose measurements differ by over 30%. The plane of lowest toughness was one that is seen to cleave most readily in 36 of 47 crystals. In a sample of planes, a finer k-mesh or a thicker slab moved the work by under 1%, but by 3% where a face reconstructs deeply. Single points in a second code, our DFT code, on the same structures gave most works within 2%, and all within about 4%. With dispersion a slab still attracts its images: twice the vacuum raised such functionals' works by up to 0.013 J/m², which is 3% of a layered crystal's. A harder search of the wider cells was then added wherever a wider form competes, except in metallic elements, but such a plane may have a still lower one. The traction is that of the cut of the lowest rigid work, and on the learned potential another cut's peak is over 10% lower in 4% of planes.", "rigid_work_of_separation_J_per_m2": {"r2SCAN": 0.333, "PBEsol": 0.545, "RPBE": 0.116, "r2SCAN+rVV10": 0.598}, "relaxed_work_of_separation_J_per_m2": {"r2SCAN": 0.332, "PBEsol": 0.547, "RPBE": 0.114, "r2SCAN+rVV10": 0.602}, "agreement_on_the_lowest_work": "The methods span 0.488 J/m², or 122% of their mean size.", "peak_traction_GPa": {"r2SCAN": 1.81, "PBEsol": 3.1, "RPBE": 0.82, "r2SCAN+rVV10": 2.63}, "agreement_on_the_traction": "The methods span 2.28 GPa, or 109% of their mean size.", "opening_at_the_peak_r2SCAN_ang": 0.69, "Griffith_toughness_r2SCAN_MPa_sqrt_m": [0.085, 0.087], "stiffness_along_the_normal_r2SCAN_GPa": 24, "cut": {"bonds_broken_in_the_cell": "3 Bi–Bi of 3.64 Å", "outermost_atoms": "1 Bi on both faces", "gap_between_its_atomic_planes_ang": 2.53, "bonds_broken_per_nm2": 16.9, "rigid_work_per_broken_bond_r2SCAN_eV": 0.12}, "perfect_crystal_r2SCAN": {"space_group": "R-3m (166)", "conventional_cell_to_which_the_indices_refer": {"a_ang": 4.531, "c_ang": 12.426, "gamma": 120.0}, "atoms": [{"element": "Bi", "neighbours_ang": "3 Bi at 3.071, 3 Bi at 3.642", "bader_charge_e": 0.0}]}, "rigid_opening_r2SCAN": {"columns": ["opening_ang", "energy_J_per_m2", "traction_GPa"], "rows": ["0 | 0.0 | 0.02", "0.15 | 0.007 | 0.86", "0.3 | 0.024 | 1.36", "0.45 | 0.047 | 1.65", "0.6 | 0.072 | 1.8", "0.69 | 0.088 | 1.81", "0.8 | 0.108 | 1.79", "1.05 | 0.151 | 1.65", "1.4 | 0.202 | 1.34", "1.9 | 0.257 | 0.88", "2.6 | 0.302 | 0.41", "3.6 | 0.325 | 0.13", "apart | 0.333 | –"]}, "starts_on_the_coarser_mesh_r2SCAN": [{"start": "the rigid cut", "work_J_per_m2": 0.33, "ended": "as the one given"}, {"start": "a shake of the best", "work_J_per_m2": 0.33}], "relaxed_slab_r2SCAN": {"work_function_eV": 4.04, "outermost_atoms_of_either_face": [{"element": "Bi", "depth_ang": 0.0, "moved_outwards_ang": 0.03, "moved_sideways_ang": 0.0, "neighbours_ang": "3 Bi at 3.071", "bader_charge_e": -0.02}, {"element": "Bi", "depth_ang": 1.61, "moved_outwards_ang": 0.03, "moved_sideways_ang": 0.0, "neighbours_ang": "3 Bi at 3.071, 3 Bi at 3.664", "bader_charge_e": 0.01}], "structure": {"cell_ang": [[4.531, 0.0, 0.0], [2.265, 3.924, 0.0], [0.0, 0.0, 26.5]], "atoms_ang": ["Bi -2.265 -1.308 6.220", "Bi 2.265 1.308 7.829", "Bi 0.000 0.000 10.395", "Bi 4.531 2.616 12.000", "Bi 2.265 1.308 14.534", "Bi 6.796 3.924 16.139", "Bi 4.531 2.616 18.705", "Bi 9.062 5.232 20.314"]}}, "run_times": ["r²SCAN relaxation of the crystal, in VASP (2 atoms): 944 s on 16 vCPUs (AMD EPYC).", "a search of cuts and their faces on the learned potential PET-MAD (8 atoms): 92 s on 16 vCPUs (AMD EPYC).", "r²SCAN relaxation of a slab, in VASP (8 atoms): 247 s on 16 vCPUs (AMD EPYC).", "r²SCAN relaxation of a slab, from a shake, in VASP (8 atoms): 1,007 s on 16 vCPUs (AMD EPYC).", "r²SCAN single point of the closed cell, in VASP (8 atoms): 351 s on 16 vCPUs (AMD EPYC).", "r²SCAN single point of a slab, in VASP, 2 runs (8 atoms): 264 to 270 s each on 16 vCPUs (AMD EPYC).", "r²SCAN single point of a partly opened cut, in VASP, 11 runs (8 atoms): 235 to 508 s each on 16 vCPUs (AMD EPYC, Intel Xeon).", "PBEsol relaxation of the crystal, in VASP (2 atoms): 343 s on 16 vCPUs (AMD EPYC).", "PBEsol single point of the closed cell, in VASP (8 atoms): 141 s on 16 vCPUs (AMD EPYC).", "PBEsol single point of a slab, in VASP, 2 runs (8 atoms): 148 to 163 s each on 16 vCPUs (Intel Xeon).", "PBEsol single point of a partly opened cut, in VASP (8 atoms): 179 s on 16 vCPUs (AMD EPYC).", "RPBE relaxation of the crystal, in VASP (2 atoms): 421 s on 16 vCPUs (AMD EPYC).", "RPBE single point of the closed cell, in VASP (8 atoms): 142 s on 16 vCPUs (AMD EPYC).", "RPBE single point of a slab, in VASP, 2 runs (8 atoms): 172 to 197 s each on 16 vCPUs (AMD EPYC).", "RPBE single point of a partly opened cut, in VASP (8 atoms): 139 s on 16 vCPUs (AMD EPYC).", "r²SCAN+rVV10 single point of the closed cell, in VASP (8 atoms): 198 s on 16 vCPUs (AMD EPYC).", "r²SCAN+rVV10 single point of a slab, in VASP, 2 runs (8 atoms): 309 to 433 s each on 16 vCPUs (AMD EPYC).", "r²SCAN+rVV10 single point of a partly opened cut, in VASP (8 atoms): 478 s on 16 vCPUs (AMD EPYC).", "a search of faces in a wider cell on the learned potential PET-MAD, 2 runs (16 to 32 atoms): 166 to 550 s each on 16 vCPUs (AMD EPYC).", "r²SCAN phonons and stiffness of the unstrained crystal, in VASP (32 atoms): 7,834 s on 32 vCPUs (AMD EPYC)."]}